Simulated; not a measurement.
{"reaction": "AlMe2(OEt) → AlMe(OEt) + Me", "what": "Loss of Me from ethoxodimethylaluminium as a radical, in the gas", "ligands": {"Me": "methyl", "OEt": "ethoxo"}, "about": "Each species is calculated as one uncharged molecule in vacuum, in its lowest form found, whatever its form in a real solid, liquid or vapour. Molecules are chosen to fill series, and some have never been made.", "series": ["Loss of Me from MMe2(OEt) as a radical, in the gas", "Loss of X from Al(OEt)X2 as a radical, in the gas", "Loss of Me from AlMe2Z as a radical, in the gas"], "method": {"program": "The DFT code, in Gaussian basis sets, with all electrons and scalar relativity (X2C).", "structures": "Shapes, conformers and spins were searched with the learned potential OrbMol-v2. The lowest few of each spin were then relaxed in PBE0-D3(BJ), which also gave the harmonic vibrations. That used x2c-TZVPPall on C and H, and the energies' basis on other atoms.", "energies": "Single points on those structures, each with a search for lower electronic states, in x2c-TZVPPall (quadruple zeta from K on) with added diffuse functions, and with no counterpoise correction. Open shells are unrestricted, and so is a singlet where that lowers it. Each species has the spin that is lowest in ωB97M-V, which is the main method. ωB97M(2) is a double hybrid.", "CCSD(T)": "On restricted Hartree–Fock orbitals, in x2c-TZVPPall, plus MP2's change on going to x2c-QZVPPall with added diffuse functions. Hf to Hg instead have cc-pwCVTZ-PP and cc-pwCVQZ-PP, with core potentials. The valence is correlated, with any shells just under it, and the rest is frozen. It isn't extrapolated to a complete basis.", "thermal_terms": "An ideal gas at 1 bar, of rigid rotors with PBE0-D3(BJ)'s unscaled harmonic vibrations. The entropy of modes under about 100 cm⁻¹ is damped by Grimme's formula. Only one conformer counts, so entropies and free energies of floppy molecules are rough. All the methods share these terms, and the spin–orbit shift.", "charges_and_bond_orders": "Intrinsic charges and spin populations come from the DFT code's own form of intrinsic atomic orbitals, and bond orders are Wiberg–Mayer indices in similar orbitals.", "spin_orbit_coupling": "Only degenerate radicals' first-order lowering is counted, from their PBE0 orbitals, or for a free atom from the DFT code's built-in PBE atom."}, "check_against_measurements": "This reaction counts as unchecked, as the check had too few cases like it. On 36 measured main-group bond enthalpies (nearly all to H, halogens or alkyls, and none of them to Ga or In), ωB97M-V is off by a mean of 10 kJ/mol (3.1%), and passes the marks that were set beforehand.", "check_of_the_search": "Of 139 random reactions that were searched again, with 2.5 times the effort and other random starts, 0 of 263 species and 2 of 32 saddles came out over 4 kJ/mol lower. The largest fall in a barrier was 41 kJ/mol (13%). The reaction enthalpies moved by a mean of 0.1 kJ/mol (0.04%). That leaves out 1 whose repeat hadn't ended.", "products_less_reactants": {"enthalpy_at_298_K_kJ_per_mol": {"ωB97M-V": 356.2, "PBE0-D3(BJ)": 331.6, "r²SCAN-D4": 318.6, "ωB97M(2)": 350.3, "CCSD(T)": 344.3}, "agreement": "The 5 values agree on its sign. They span 38 kJ/mol, or 11% of ωB97M-V's.", "its_parts_kJ_per_mol": {"ωB97M-V electronic energy": 368.7, "spin–orbit shift": 0.0, "PBE0-D3(BJ) zero-point energy": -16.5, "heating to 298 K": 4.1}, "PBE0-D3(BJ)_entropy_at_298_K_J_per_mol_K": 150, "ωB97M-V_Gibbs_energy_at_1_bar_kJ_per_mol": {"298 K": 311, "500 K": 280, "700 K": 248}, "D3(BJ)_dispersion's_part_of_PBE0's_value_kJ_per_mol": 5.7}, "the_broken_bond_in_PBE0-D3(BJ)": {"ligand": "Me", "distances_Å": {"Al–C": 1.952}, "bond_order": 0.81, "relaxed_force_constant_N_per_m": 229, "ligand's_intrinsic_charge_e": -0.4, "ligand's_Bader_charge_e": -0.76, "electronic_energy_to_part_the_unrelaxed_fragments_kJ_per_mol": 385, "their_relaxation_afterwards_kJ_per_mol": {"the rest": -2, "the ligand": -40}}, "ceilings_on_the_rate": {"method": "A rough ceiling, as no path was searched: the equilibrium constant, times the rate at which the two products would rejoin if every collision of hard spheres 5 Å across did so, and at most kT/h. A barrier to rejoining, a change of spin or the need to line up makes the real rate lower, perhaps by powers of ten. It's the forward rate alone, in the high-pressure limit, so a small molecule at a reactor's pressure can be far slower, and a surface far faster. The rates aren't checked against measurements, and an error of 10 kJ/mol changes one 8-fold at 300 °C. The methods share their entropies, whose error can be tenfold too, and isn't in the spread.", "200 °C": {"log10_of_the_rate_per_s": {"ωB97M-V": -21.3, "PBE0-D3(BJ)": -18.6, "r²SCAN-D4": -17.2, "ωB97M(2)": -20.7, "CCSD(T)": -20.0}, "spread_across_methods_in_powers_of_ten": 4.2, "in_ωB97M-V": {"set_by": "the products' parting", "ΔH_kJ_per_mol": 356, "log10_of_the_prefactor_of_exp(−ΔH/RT)_per_s": 18.0}}, "300 °C": {"log10_of_the_rate_per_s": {"ωB97M-V": -14.5, "PBE0-D3(BJ)": -12.2, "r²SCAN-D4": -11.0, "ωB97M(2)": -13.9, "CCSD(T)": -13.4}, "spread_across_methods_in_powers_of_ten": 3.4, "in_ωB97M-V": {"set_by": "the products' parting", "ΔH_kJ_per_mol": 355, "log10_of_the_prefactor_of_exp(−ΔH/RT)_per_s": 17.9}}, "400 °C": {"log10_of_the_rate_per_s": {"ωB97M-V": -9.7, "PBE0-D3(BJ)": -7.7, "r²SCAN-D4": -6.7, "ωB97M(2)": -9.2, "CCSD(T)": -8.7}, "spread_across_methods_in_powers_of_ten": 2.9, "in_ωB97M-V": {"set_by": "the products' parting", "ΔH_kJ_per_mol": 355, "log10_of_the_prefactor_of_exp(−ΔH/RT)_per_s": 17.9}}}, "species": [{"species": "AlMe2(OEt)", "name": "ethoxodimethylaluminium", "formula": "C4H11AlO", "spin": "singlet", "starts_relaxed": {"by the learned potential": 32, "by DFT, until clearly higher": 3}, "in_PBE0-D3(BJ)": {"bonds_to_the_centre": [{"ligand": "Me", "count": 2, "distances_Å": {"Al–C": 1.944}, "bond_order": 0.83, "relaxed_force_constant_N_per_m": 237, "ligand's_intrinsic_charge_e": -0.38}, {"ligand": "OEt", "count": 1, "distances_Å": {"Al–O": 1.698}, "bond_order": 0.81, "relaxed_force_constant_N_per_m": 384, "ligand's_intrinsic_charge_e": -0.48}], "angles_degrees": {"C–Al–C": [125], "C–Al–O": [116, 119]}, "centre's_charge_e": {"intrinsic": 1.26, "Bader": 2.36}, "dipole_moment_D": 0.89, "highest_filled_level_eV": -7.48, "orbital_gap_eV": 7.05, "zero_point_energy_kJ_per_mol": 371.1, "entropy_at_298_K_J_per_mol_K": 421, "strongest_harmonic_infrared_bands_[cm⁻¹,km/mol]": [[722, 126], [775, 149], [1172, 72], [1203, 186], [1220, 109]], "atoms_Å": "Al 0.000 0.000 0.000; C -1.718 0.648 -0.639; H -2.530 -0.038 -0.391; H -1.709 0.762 -1.728; H -1.959 1.631 -0.226; C 1.596 1.105 0.202; H 2.518 0.519 0.186; H 1.574 1.639 1.158; H 1.667 1.868 -0.579; C 1.180 -2.446 2.394; C 1.116 -2.455 0.882; O 0.078 -1.648 0.402; H 0.225 -2.762 2.817; H 1.959 -3.121 2.754; H 1.403 -1.442 2.765; H 0.947 -3.478 0.526; H 2.085 -2.136 0.473"}}, {"species": "AlMe(OEt)", "name": "ethoxo(methyl)aluminium", "formula": "C3H8AlO", "spin": "doublet", "⟨S²⟩_in_ωB97M-V": 0.752, "starts_relaxed": {"by the learned potential": 32, "by DFT, until clearly higher": 1}, "in_PBE0-D3(BJ)": {"bonds_to_the_centre": [{"ligand": "Me", "count": 1, "distances_Å": {"Al–C": 1.966}, "bond_order": 0.88, "relaxed_force_constant_N_per_m": 203, "ligand's_intrinsic_charge_e": -0.36}, {"ligand": "OEt", "count": 1, "distances_Å": {"Al–O": 1.695}, "bond_order": 0.87, "relaxed_force_constant_N_per_m": 373, "ligand's_intrinsic_charge_e": -0.48}], "angles_degrees": {"C–Al–O": [115]}, "centre's_charge_e": {"intrinsic": 0.84, "Bader": 1.56}, "centre's_intrinsic_spin_population": 0.79, "dipole_moment_D": 0.37, "highest_filled_level_eV": -5.27, "orbital_gap_eV": 3.24, "zero_point_energy_kJ_per_mol": 276.4, "entropy_at_298_K_J_per_mol_K": 377, "strongest_harmonic_infrared_bands_[cm⁻¹,km/mol]": [[725, 67], [1176, 53], [1203, 303], [2997, 72], [3122, 42]], "atoms_Å": "Al 0.000 0.000 0.000; C 0.397 1.794 -0.699; H -0.521 2.233 -1.099; H 1.113 1.707 -1.521; H 0.805 2.466 0.057; C 0.099 -3.283 -1.993; C -0.900 -2.466 -1.204; O -0.525 -1.118 -1.161; H 0.201 -2.888 -3.005; H -0.223 -4.325 -2.059; H 1.081 -3.258 -1.516; H -0.999 -2.879 -0.191; H -1.888 -2.536 -1.674"}}, {"species": "Me", "name": "methyl radical", "formula": "CH3", "smiles": "[CH3]", "spin": "doublet", "⟨S²⟩_in_ωB97M-V": 0.753}], "run_times": ["search over shapes, conformers and spins, with the learned potential OrbMol-v2, 3 runs (4 to 17 atoms): 14 to 94 s each on 4 vCPUs (AMD EPYC).", "PBE0-D3(BJ) relaxations and vibrations, in the DFT code (17 atoms): 132 s on 8 vCPUs (AMD EPYC).", "single points in four functionals, with PBE0's charges and bond orders, in the DFT code (17 atoms): 68 s on 8 vCPUs (AMD EPYC).", "PBE0-D3(BJ) relaxations and vibrations, in the DFT code, 2 runs (4 to 13 atoms): 14 to 129 s each on 4 vCPUs (AMD EPYC, Intel Xeon).", "single points in four functionals, with PBE0's charges and bond orders, in the DFT code, 2 runs (4 to 13 atoms): 15 to 72 s each on 4 vCPUs (AMD EPYC).", "CCSD(T) in a triple-zeta basis, and MP2 in a quadruple-zeta one, in the DFT code, 2 runs (13 to 17 atoms): 96 to 122 s each on 16 vCPUs (AMD EPYC).", "CCSD(T) in a triple-zeta basis, and MP2 in a quadruple-zeta one, in the DFT code (4 atoms): 4 s on 4 vCPUs (AMD EPYC).", "PBE0-D3(BJ) single points of the two unrelaxed fragments, in the DFT code (13 atoms): 6 s on 4 vCPUs (AMD EPYC)."]}